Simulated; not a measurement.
{"formula": "SrGe2O5", "space_group": "C2/c", "property": "electric field gradients and quadrupole couplings", "method": {"name": "r²SCAN", "program": "dft", "known_error": "In our tests on 74 crystals, 83 quadrupole couplings of various elements lay typically 10% from the measured ones, and within 25% four times in five, though small ones can be far off."}, "notes": ["The gradients are for atoms at rest. Vzz is the tensor's principal value of largest size. A coupling is the size of eQVzz/h, for the isotope's tabulated quadrupole moment Q (Stone, IAEA, INDC(NDS)-0833, 2021). A site's number counts its element's sites in the structure's order.", "The remaining notes are on the crystal's structure and ground state.", "The gap in r²SCAN is typically 20 to 30% too narrow, by our tests."], "structure": {"cell": {"a": 6.701, "b": 8.995, "c": 6.923, "beta": 112.67}, "sites": [["Sr", "4e", 0, 0.3352, 0.25], ["Ge", "4a", 0, 0, 0], ["Ge", "4e", 0, 0.6918, 0.25], ["O", "4e", 0, 0.063, 0.25], ["O", "8f", 0.1008, 0.1963, 0.6], ["O", "8f", 0.1957, 0.4279, 0.9248]], "relaxed_in": "r²SCAN", "starting_structure": "a guess, made by putting other elements into another crystal's structure, and relaxing or resizing it with learned potentials"}, "values": {"sites": {"Sr": {"Vzz_1e21_V_per_m2": 11.4, "asymmetry": 0.05, "isotope": "87Sr", "quadrupole_coupling_size_MHz": 83.7, "highest_NQR_line_MHz": 14.0}, "Ge1": {"Vzz_1e21_V_per_m2": -11.3, "asymmetry": 0.67, "isotope": "73Ge", "quadrupole_coupling_size_MHz": 53.5, "highest_NQR_line_MHz": 8.58}, "Ge2": {"Vzz_1e21_V_per_m2": -2.13, "asymmetry": 0.75, "isotope": "73Ge", "quadrupole_coupling_size_MHz": 10.1, "highest_NQR_line_MHz": 1.6}, "O1": {"Vzz_1e21_V_per_m2": 13.4, "asymmetry": 0.32, "Vzz_axis": "along c", "isotope": "17O", "quadrupole_coupling_size_MHz": 8.3, "highest_NQR_line_MHz": 2.44}, "O2": {"Vzz_1e21_V_per_m2": 10.8, "asymmetry": 0.43, "Vzz_axis": "at 21° to its shortest bond (to Ge)", "isotope": "17O", "quadrupole_coupling_size_MHz": 6.7, "highest_NQR_line_MHz": 1.94}, "O3": {"Vzz_1e21_V_per_m2": 11.8, "asymmetry": 0.32, "Vzz_axis": "at 12° to its shortest bond (to Ge)", "isotope": "17O", "quadrupole_coupling_size_MHz": 7.29, "highest_NQR_line_MHz": 2.14}}}, "ground_state": {"method": "r²SCAN", "program": "dft", "energy_above_hull_meV_per_atom": 11, "magnetic_order": "none"}, "notes_on_the_results": {"notes": ["By Löwdin's projections, O1's p orbital along the axis of Vzz holds 1.47 electrons, and the two across it 1.80 each on average; O2's p orbital along the axis of Vzz holds 1.51 electrons, and the two across it 1.76 each on average; O3's p orbital along the axis of Vzz holds 1.49 electrons, and the two across it 1.78 each on average. These counts move charge from anions to cations, so they compare only between sites with like neighbours, and to about 0.03 electron. In our tests such counts followed large changes of a gradient, but not always those of about 10%."]}, "run_times": {"this_property": ["r²SCAN single point with electric field gradients (16 atoms, 245 k-points): 7 s on 16 vCPUs (AMD EPYC).", "r²SCAN single point (16 atoms, 245 k-points): 10 s on 16 vCPUs (AMD EPYC).", "Together these used 4.5 vCPU-minutes."]}}